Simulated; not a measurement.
{"formula": "FeRh2Pt5", "space_group": "Fmmm", "property": "magnetocrystalline anisotropy and orbital moments", "method": {"name": "r²SCAN with spin–orbit coupling, in the projected form, by second variation, summed by tetrahedra", "program": "dft", "known_error": "On 20 ferromagnetic metals in our tests, given their measured structures and orders, it had the measured easy direction for 16 and the anisotropy constant within a factor of two for 10, but another order can reverse its sign. r²SCAN has no unique form for spins that can tilt. On 60 random magnets with small cells, in the DFT code but with smearing, older PAW data and coarser k-meshes, the spin–orbit part in its multicollinear form, which we trust less, differed from the projected form's by a median of 21%, and had the other sign for 6. In the projected form, second variation came within 10% of self-consistent runs for 56 of the 58 of those that had both."}, "notes": ["The anisotropy field is 2K/M, the magnetic hardness is √(K/μ₀M²), and the bound on the energy product is for a coercivity as large as that field.", "The anisotropy is for 0 K, and includes the dipolar energy. We haven't tested the orbital moments against measurements.", "An element's sites are numbered as they come in the structure.", "The remaining notes are on the crystal's structure and ground state.", "r²SCAN puts the magnetic metals Cr, Fe and Co too low in energy beside many of their compounds, so one that has been made can seem unstable, most of all where that element is among its competing phases.", "The magnetic orders were compared without spin–orbit coupling, which is strong on Rh, and can change which is lowest.", "r²SCAN can give a metal moments that are too large, or that the real one lacks, and can choose the wrong order."], "caution": "Some of these results are doubtful; see the notes after them.", "structure": {"cell": {"a": 5.476, "b": 7.839, "c": 10.955}, "sites": [["Fe", "4a", 0, 0, 0], ["Rh", "8i", 0, 0, 0.2481], ["Pt", "4b", 0, 0, 0.5], ["Pt", "16j", 0.25, 0.25, 0.1252]], "relaxed_in": "r²SCAN", "starting_structure": "a calculated one from the Alexandria database"}, "values": {"anisotropy_constant_MJ_per_m3": 0.98, "anisotropy_energy_meV_per_magnetic_atom": 0.72, "easy_axis": "a", "hard_axis": "c", "direction_is_clear_of_the_k_point_error": true, "anisotropy_field_T": 3.4, "magnetic_hardness_parameter": 1.55, "bound_on_the_energy_product_kJ_per_m3": 103, "spin_magnetisation_T": 0.72, "orbital_moments_μB": {"spins along a": {"Fe": 0.056, "Rh": 0.039, "Pt1": 0.054, "Pt2": 0.086}, "spins along b": {"Fe": 0.058, "Rh": 0.069, "Pt1": 0.091, "Pt2": 0.076}}}, "ground_state": {"method": "r²SCAN", "program": "dft", "energy_above_hull_meV_per_atom": 38, "magnetic_order": "ferromagnetic"}, "notes_on_the_results": {"notes": ["Spin–orbit coupling is added to the collinear state by second variation. In r²SCAN the spin moments within atomic spheres are Fe 3.50, Rh 0.99, Pt1 0.33, Pt2 0.42 μB. The magnetic atoms are taken to be those of Fe.", "The easiest direction is a. Spins along b cost 0.72 meV per magnetic atom more, and along c, the hardest, 3.04. The barrier between the first two is K = 0.98 MJ/m³, to within about 0.37 from the k-points and how they are summed.", "In meV per magnetic atom, the energy along b less that along a is made of +0.171 from spin–orbit coupling in second variation with smearing, +0.548 from removing the smearing and +0.003 from the dipolar fields between the atoms (without a sample's shape). Half the change in each element's spin–orbit energy is Fe +0.021, Rh +0.895, Pt −0.267. That splits what two elements cause together equally between them, and would add up to the first part if second order were exact. Here the shares add up to +0.650, which is far from it, so they are at best a rough guide to which element causes the anisotropy.", "Orbital moments are means over a site's atoms, projected on orthogonalised (Löwdin) atomic orbitals, in second variation, and positive where parallel to the atom's spin.", "The elements' parts add up to far more than the first part, as second order isn't enough, so second variation may be far off a self-consistent result.", "The dipolar part is summed over the spin density of the run without spin–orbit coupling. It leaves out each atom's field on itself, taking an atom to be all the points that lie nearest to it.", "In its projected form, r²SCAN sees the spin density only along the direction that is being tested, so a tilt of the spins away from that direction has no exchange field.", "The finest k-mesh has 9,720 points. The directions' energies are summed on it by tetrahedra, which have no smearing but converge more slowly with the k-mesh. The density, the spin and orbital moments and the elements' shares have a Gaussian smearing of 0.1 eV. The PAW data and the cutoff, of 627 eV, are the defaults of the DFT code."]}, "run_times": {"this_property": ["r²SCAN single point (8 atoms, 360 k-points, spin-polarised): 64 s on 4 vCPUs (Intel Xeon).", "NumPy and SciPy, dipolar sum over the spin density: 7 s on 4 vCPUs (Intel Xeon).", "r²SCAN single point with force-theorem magnetic anisotropy, continued from the converged state, 2 runs (8 atoms, 360 k-points, spin-polarised): 8.8 min (2,880-point k-mesh for the non-self-consistent bands) and 23 min (9,720-point k-mesh for the non-self-consistent bands) on 4 vCPUs (Intel Xeon).", "Together these used 2.2 vCPU-hours."]}}